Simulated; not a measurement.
{"title": "Selective deposition: binding and first reactions of CF₃COOH [trifluoroacetic acid] on bare Mo(110)", "notation": "A star marks what is bound to the surface.", "series": [{"series": "Selective deposition: CF₃COOH [trifluoroacetic acid] on each surface", "what_changes": "the surface"}, {"series": "Selective deposition: each inhibitor on bare Mo(110)", "what_changes": "the inhibitor"}], "method": {"slab": "The slab was cut from the bulk crystal, with 4 atomic layers. The lowest 2 are held at the bulk's places. For this record DFT relaxed all but the 32 held atoms of the slab's 64 (Mo₆₄), in a periodic cell of 10.89 by 10.89 Å at 109° (1.12 nm²) that is 25 Å high.", "dft": "Plane-wave PAW DFT, with a cutoff of 570 eV (around which the plane waves fade out), a 3×3 mesh of k-points centred on Γ, Gaussian smearing of 0.2 eV and a dipole correction. Each gas is one molecule in a box, at the same cutoff. Structures were converged on r²SCAN+rVV10's own forces, to 0.03 eV/Å unless a doubt says otherwise, by our optimiser, in which a learned potential only chooses the next point. Each energy is then a single point with a search for lower electronic states, magnetic ones included. The values in optB88-vdW, rev-vdW-DF2 and RPBE are such single points on r²SCAN+rVV10's structures, and not those methods' own minima or saddles. RPBE has no dispersion term, so can put a state that dispersion binds, as it does a large adsorbed molecule, far too high.", "search_for_poses": "Poses of the whole molecule were proposed by the learned potential PET-MAD-S 1.6.0 and another learned potential, from 240 starts and by brief heating. DFT relaxed 6 of the lowest. The bound state is the lowest that stayed whole, of those and of the reactions' own starts, and a lower one may exist.", "search_for_reactions": "The sorts of reaction were chosen by rule, from the molecule's groups and the face's sites. Each was searched with the potential PET-MAD (PET-MAD-S 1.6, learned from r²SCAN without spin), with D3(BJ) added, from many docked starts at a few sites of each kind and from the lowest poses, by climbing from half-made bonds and by driving them. DFT followed the likeliest paths of the likeliest sorts, going by their tops and by how firmly their products are held. A product is its own path's, and a lower one may lie at another site. A saddle has a negative curvature in DFT, and was followed down on both sides. No barrier was searched for between the gas, the bound state and a path's own start. A lower path, or another reaction altogether, may exist.", "warnings": "The optimiser's points go through the program's interface for dynamics, which can warn of a trajectory's energy whenever the search jumps to an unrelated structure. A real change of electronic state at a given structure shows against its single point, and is then listed as a doubt.", "states": "All of these are r²SCAN+rVV10's, unless a key names another method. An atom's number is its place in the cell, and a bonded neighbour is any atom within about 1.3 times the sum of the covalent radii, which at a saddle can be a mere contact. Energies count from the surface before the step, with any arriving gas far away. An imaginary wavenumber is from DFT's curvature along a direction that the optimiser's model gave, so its size is a lower limit. Where a molecule has no bound empty level, its LUMO is a state of its box. A d band's centre is taken from 10 eV below the Fermi level to 5 eV above. The dipole is the whole cell's, and is positive where its positive end is on top. Lists of vibrations hold the other atoms still, and so can give a smaller imaginary one. Positions are those of the molecule and the atoms that hold it, with the vacuum along +z."}, "known_errors": ["This method's transition states missed our check against measurements: r²SCAN+rVV10 put 18 of 19, mostly of small molecules on silicon and metals, lower against the gas than experiments do, and was off by 0.38 eV on average (76% of their mean size, or 3.7 decades in a rate at 250 °C), and rev-vdW-DF2 by 0.30 eV (59%). A second check judged r²SCAN+rVV10's mean errors by pass marks that we fixed beforehand. Its measurements are mostly of small molecules, and its desorptions mostly of weakly bound ones, near 200 K. The 55 free-energy barriers to desorption from metals were 22% off, mostly too high, which passes, but is no better than guessing one value for all (rev-vdW-DF2 was 30% off, mostly too low, and misses). Without Au and Ag r²SCAN+rVV10's error is 32%, which would miss. The 31 on bare oxides and graphite were 18% off, which passes (rev-vdW-DF2 was 29% off, and misses). The 20 prefactors of desorption were 1.5 decades off, mostly too high, which only just passes, but is no better than guessing one value for all. The 16 free-energy barriers to a first reaction on metals were 26% off, mostly too low, which misses (rev-vdW-DF2 was 26% off, mostly too low, and misses). The 14 free-energy barriers to a layer's decomposition on metals were 51% off, mostly too high, which misses, and is no better than guessing one value for all (rev-vdW-DF2 was 50% off, and misses). The worst was four times too high, in a perfect layer that left its fragments no free site, and 3 more layers gave no value. The 10 chances that a precursor reacts at a collision were 4.2 decades off, too high in 8, which misses, and is no better than guessing one value for all (rev-vdW-DF2 was 4.0 decades off, too high in 8, and misses). About half of those references are our estimates from the dose that saturates a face, whereas the calculation is for its best site. The 12 chances that H₂ or CH₄ reacts at a collision with a metal were 1.6 decades off, too high in 12, which passes (rev-vdW-DF2 was 1.0 decades off, too high in 10, and passes). The 43 full layers' densities were 27% off, which misses. On metals the outcome was right for 42 of 43 molecules that react on heating, and 18 of 27 that leave whole, which misses. Another 5 of its slowest cases hadn't ended. No rate was checked for a precursor of Mo, Ru or Hf, on a native oxide, or for any precursor on a layer.", "In r²SCAN+rVV10, 39 bound states moved by 0.02 eV on average (1% of the binding), and by 0.2 eV at most. The tops of 34 fastest reactions moved by 0.11 eV (11% of the barrier): four were lower by 0.1 to 0.5 eV, and three were higher, the worst by 0.8 and 1.2 eV. Once a slower reaction's top fell by 0.5 eV, which made it the fastest. Both searches share their potentials and their rules for sites, so they can miss the same path.", "Outside the rates, energies are electronic ones, extrapolated to no smearing, with no zero-point, thermal or entropy terms and no spin–orbit coupling. They hold for this slab and coverage, and the slab's size wasn't varied for this case.", "The face is one ideal slab, without steps, defects or impurities other than any that its description names, and it carries one such molecule in each cell.", "These are calculated steps on ideal slabs, and no forecast of whether or where a film grows, even where the methods agree. A rule that we built on such steps called 22 of 50 published cases of selective deposition rightly (44%), where always saying “no selectivity” gets 25."], "binding": {"value": {"quantity": "adsorption energy, which is negative where it binds. With its sign turned it's the barrier to desorption, if none lies in the way of adsorption", "eV": {"r²SCAN+rVV10": -2.39, "optB88-vdW": -2.17, "rev-vdW-DF2": -2.1, "RPBE": -0.84}, "agreement": "The slab's 3 methods with dispersion agree on the sign, and span 0.29 eV, or 12% of r²SCAN+rVV10's value. RPBE, without dispersion, has the same sign as r²SCAN+rVV10."}, "relaxed_poses_above_the_lowest_in_r²SCAN+rVV10_eV": "0.00, 0.00, 0.21, 0.21, 0.44, 0.44. These are the relaxations' own energies, before any search for a lower magnetic state.", "held_by": "1 bond between its C and the face's Mo and 3 bonds between its O and the face's Mo", "shortest_distances_Å": {"its C to the face's Mo": 2.21, "its O to the face's Mo": 2.15}, "its_most_stretched_bond": "C–O, by 18%", "states": {"the surface alone": {"bonded_neighbours_Å": {"Mo53": "10 Mo at 2.65 to 3.14", "Mo58": "10 Mo at 2.65 to 3.15"}, "bader_charges_e": {"Mo53": -0.07, "Mo58": -0.07}, "work_function_eV": 4.74, "d_band_centres_from_the_fermi_level_eV": {"Mo53": -0.34, "Mo58": -0.34}, "dipole_e_Å": 0.08}, "the free molecule": {"bonded_neighbours_Å": {"C66": "O67 1.19, O65 1.34, C68 1.54", "O67": "C66 1.19", "F69": "C68 1.34"}, "bader_charges_e": {"C66": 1.75, "O67": -1.18, "F69": -0.66}, "homo_lumo_gap_eV": {"r²SCAN+rVV10": 5.75}}, "the bound molecule": {"bonded_neighbours_Å": {"Mo53": "C66 2.21, 10 Mo at 2.66 to 3.28", "Mo58": "O67 2.15, 10 Mo at 2.67 to 3.28", "C66": "O67 1.41, O65 1.46, C68 1.52, Mo53 2.21", "O67": "C66 1.41, Mo58 2.15, Mo54 2.17", "F69": "C68 1.34"}, "bader_charges_e": {"Mo53": 0.2, "Mo58": 0.23, "C66": 0.71, "O67": -1.16, "F69": -0.68, "sum over the atoms from the gas": -1.16}, "work_function_eV": 4.78, "dipole_e_Å": 0.04}}, "vibrations": {"method": "r²SCAN+rVV10, harmonic, with imaginary wavenumbers written as negative", "moving_atoms": "C2HF3O2", "zero_point_energy_less_the_reactants_eV": -0.02, "wavenumbers_per_cm": [3616, 1254, 1241, 1165, 1119, 974, 896, 852, 723, 621, 582, 538, 501, 475, 412, 348, 335, 246, 222, 150, 119, 63, 59, 52]}, "positions_Å": "Mo53 2.70 15.33 12.58; Mo54 1.82 18.01 12.67; Mo57 5.50 15.37 12.72; Mo58 4.58 18.01 12.61; O65 4.71 15.80 14.77; C66 3.32 16.16 14.53; O67 3.25 17.53 14.23; C68 2.60 15.91 15.84; F69 2.59 14.61 16.16; F70 3.20 16.56 16.87; F71 1.33 16.34 15.80; H72 5.13 16.46 15.36"}, "reactions": [{"sort": "scission of its O–H bond", "equation": "CF₃COOH → C₂OF₃* + O* + H*, in which further bonds part too", "reacting_bonds": {"where_the_path's_search_began": "with the molecule's H brought to a Mo atom bonded to ten Mo, and its O to a Mo atom bonded to ten Mo", "bonds_to_break": ["O65–H72"], "pairs_that_the_search_drew_together": ["H72–Mo57", "O67–Mo58"]}, "outcome": "One saddle was found on the path. The product has a lower form, which a learned potential found and DFT relaxed, and the way to it wasn't calculated. The reaction energy is that form's.", "doubts": ["Some of these results are doubtful; see the notes after them."], "values": [{"quantity": "barrier, from the bound molecule to the highest saddle", "eV": {"r²SCAN+rVV10": 0.65, "optB88-vdW": 0.67, "rev-vdW-DF2": 0.62, "RPBE": 0.64}, "agreement": "The slab's 3 methods with dispersion span 0.05 eV, or 8% of r²SCAN+rVV10's value."}, {"quantity": "energy of the highest saddle, from the reactants apart", "eV": {"r²SCAN+rVV10": -1.74, "optB88-vdW": -1.5, "rev-vdW-DF2": -1.48, "RPBE": -0.2}, "agreement": "The slab's 3 methods with dispersion agree on the sign, and span 0.26 eV, or 15% of r²SCAN+rVV10's value. RPBE, without dispersion, has the same sign as r²SCAN+rVV10."}, {"quantity": "reaction energy with all the products on the surface, from the reactants apart", "eV": {"r²SCAN+rVV10": -5.13, "optB88-vdW": -4.71, "rev-vdW-DF2": -4.66, "RPBE": -3.22}, "agreement": "The slab's 3 methods with dispersion agree on the sign, and span 0.47 eV, or 9% of r²SCAN+rVV10's value. RPBE, without dispersion, has the same sign as r²SCAN+rVV10."}], "notes": ["In the potential, 2 of the 42 paths that were found reached the product with no saddle."], "states": [{"state": "the path's start", "is": "a minimum", "energy_eV": -2.39, "lengths_Å": {"O65–H72": 0.97, "H72–Mo57": 2.88, "O67–Mo58": 2.15}, "bonded_neighbours_Å": {"Mo57": "O65 2.24, 10 Mo at 2.65 to 3.19", "Mo58": "O67 2.15, 10 Mo at 2.67 to 3.28", "O65": "H72 0.97, C66 1.46, Mo57 2.24", "O67": "C66 1.41, Mo58 2.15, Mo54 2.17", "H72": "O65 0.97"}, "bader_charges_e": {"Mo57": 0.22, "Mo58": 0.23, "O65": -1.15, "O67": -1.16, "H72": 0.6, "sum over the atoms from the gas": -1.16}, "work_function_eV": 4.78, "dipole_e_Å": 0.04, "other_bonds_since_the_reactants": "Mo53–C66, Mo54–O67 and Mo57–O65 formed"}, {"state": "the saddle", "is": "a saddle", "energy_eV": -1.74, "lengths_Å": {"O65–H72": 1.26, "H72–Mo57": 2.13, "O67–Mo58": 2.13}, "imaginary_wavenumber_per_cm": 1406, "bonded_neighbours_Å": {"Mo57": "H72 2.13, O65 2.18, 10 Mo at 2.61 to 3.22", "Mo58": "O67 2.13, H72 2.16, 10 Mo at 2.62 to 3.23", "O65": "H72 1.26, C66 1.38, Mo57 2.18", "O67": "C66 1.45, Mo58 2.13, Mo54 2.18, Mo53 2.30", "H72": "O65 1.26, Mo57 2.13, Mo58 2.16"}, "bader_charges_e": {"Mo57": 0.3, "Mo58": 0.25, "O65": -1.1, "O67": -1.13, "H72": 0.14, "sum over the atoms from the gas": -1.44}, "work_function_eV": 5.1, "dipole_e_Å": -0.16, "other_bonds_since_the_reactants": "Mo53–C66, Mo53–O67 and Mo54–O67 formed"}, {"state": "the path's end", "is": "a minimum", "energy_eV": -4.96, "lengths_Å": {"O65–H72": 3.13, "H72–Mo57": 2.04, "O67–Mo58": 2.05}, "bonded_neighbours_Å": {"Mo57": "H72 2.04, O65 2.07, C66 2.38, 10 Mo at 2.69 to 3.28", "Mo58": "H72 1.92, O67 2.05, 10 Mo at 2.70 to 3.15", "O65": "C66 1.42, Mo57 2.07, Mo60 2.12", "O67": "Mo54 1.98, Mo58 2.05, Mo53 2.06", "H72": "Mo58 1.92, Mo62 2.00, Mo57 2.04"}, "bader_charges_e": {"Mo57": 0.53, "Mo58": 0.48, "O65": -1.08, "O67": -1.1, "H72": -0.45, "sum over the atoms from the gas": -2.92}, "work_function_eV": 5.17, "dipole_e_Å": -0.2, "other_bonds_since_the_reactants": "Mo53–C66, Mo53–O67, Mo54–O67, Mo56–C66, Mo57–O65, Mo57–C66, Mo58–H72, Mo60–O65 and 1 more formed, and C66–O67 parted"}, {"state": "the settled product", "bonded_neighbours_Å": {"Mo57": "O65 2.05, C66 2.38, 10 Mo at 2.70 to 3.30", "Mo58": "O67 2.03, 10 Mo at 2.66 to 3.14", "O65": "C66 1.43, Mo57 2.05, Mo60 2.13", "O67": "Mo54 2.00, Mo58 2.03, Mo53 2.06", "H72": "Mo62 1.95, Mo61 2.01, Mo50 2.03"}, "bader_charges_e": {"Mo57": 0.41, "Mo58": 0.32, "O65": -1.09, "O67": -1.11, "H72": -0.5}, "work_function_eV": 5.15, "dipole_e_Å": -0.2}], "vibrations_at_its_top": {"method": "r²SCAN+rVV10, harmonic, with imaginary wavenumbers written as negative", "moving_atoms": "C2HF3O2", "zero_point_energy_less_the_reactants_eV": -0.22, "wavenumbers_per_cm": [1258, 1157, 1139, 1077, 1053, 988, 899, 746, 731, 639, 577, 535, 472, 448, 367, 315, 279, 226, 169, 141, 64, 51, 42, -1411]}, "positions_Å": {"the saddle": "Mo53 -4.53 5.13 12.66; Mo54 -5.51 7.74 12.64; Mo57 -1.72 5.04 12.68; Mo58 -2.67 7.76 12.62; O65 -2.24 5.61 14.71; C66 -3.62 5.64 14.57; O67 -4.04 6.91 14.02; C68 -4.28 5.44 15.92; F69 -4.01 4.21 16.39; F70 -3.86 6.32 16.83; F71 -5.62 5.56 15.83; H72 -1.70 6.59 14.14", "the settled product": "Mo50 2.73 7.69 12.61; Mo53 -4.45 5.13 12.72; Mo54 -5.51 7.74 12.61; Mo56 -3.71 2.51 12.64; Mo57 -1.72 5.15 12.67; Mo58 -2.70 7.68 12.66; Mo60 -0.85 2.54 12.65; Mo61 0.98 5.15 12.59; Mo62 -0.04 7.71 12.59; O65 -1.68 3.76 14.18; C66 -3.11 3.89 14.15; O67 -4.17 6.85 13.80; C68 -3.57 4.18 15.55; F69 -3.40 3.12 16.37; F70 -2.91 5.21 16.11; F71 -4.89 4.49 15.56; H72 1.27 6.81 13.71"}, "notes_on_the_results": {"doubts": ["By the path's end, Mo53–C66, Mo53–O67, Mo54–O67, Mo56–C66 and Mo57–C66 formed, and C66–O67 parted too. The energies include that."]}}], "rates": {"about": "Rates are by transition-state theory, from each named method's energies on r²SCAN+rVV10's structures, with a value for each temperature. The spread is the range of the methods' logarithms. rev-vdW-DF2 and optB88-vdW are close kin, so their agreement shows little. Gases are ideal, with their translation, rigid rotation, symmetry number and spin. Calculated vibrations are r²SCAN+rVV10's harmonic ones, of the whole molecule and of the surface's light atoms that it engages. A small imaginary one counts as real, and any under 50 cm⁻¹ is raised to that. Every site is taken to cover 0.2 nm², to match the calculated one, to ignore its neighbours and to trap each molecule that strikes it while it's empty. Desorption follows from that by detailed balance. “At once” marks a constant over kT/h, about 10¹³ s⁻¹, where this theory fails and no spread is given. A reaction's rate is how fast an unreacted site is converted for good, if that were its only reaction. A product can fall back until its by-product leaves, or until a further step uses it up, which is assumed to take a second. Only the time that a site spends unreacted is counted, so a rate can exceed that step's. An H atom that splits off an arriving molecule on a metal is assumed not to return. The rate includes the wait for a molecule, so it can't exceed the collisions, and methods that all reach that limit may still differ on the barrier. Tunnelling, other conformers and a weakly bound molecule's free gliding are left out, so the spread isn't the whole error. These are single steps on an ideal face, and not rates of growth.", "celsius": [150, 250, 350, 450], "gas_pressure_Pa": 10, "log10_collisions_with_a_site_per_second": [4.4, 4.3, 4.3, 4.3], "the_whole_molecule": {"vibrations": "calculated", "entropy_of_adsorption_J_per_mol_K_at_250_C_and_1_bar": -199, "desorption": {"log10_prefactor_per_second_at_250_C": 18.5, "arrhenius_activation_energy_eV_at_250_C": {"r²SCAN+rVV10": 2.34, "rev-vdW-DF2": 2.06, "optB88-vdW": 2.13}, "log10_rate_constant_per_second": {"r²SCAN+rVV10": [-9.4, -4.1, -0.5, 2.1], "rev-vdW-DF2": [-6.0, -1.3, 1.9, 4.1], "optB88-vdW": [-6.9, -2.0, 1.3, 3.6], "spread": [3.4, 2.8, 2.4, 2.0]}}, "log10_share_of_sites_taken_if_it_did_not_react": {"r²SCAN+rVV10": [0.0, 0.0, 0.0, 0.0], "rev-vdW-DF2": [0.0, 0.0, 0.0, -0.2], "optB88-vdW": [0.0, 0.0, 0.0, -0.1], "spread": [0.0, 0.0, 0.0, 0.2]}}, "reactions": [{"equation": "CF₃COOH → C₂OF₃* + O* + H*, in which further bonds part too", "vibrations": "calculated", "over_its_transition_state_from_the_bound_molecule": {"log10_prefactor_per_second_at_250_C": 13.2, "arrhenius_activation_energy_eV_at_250_C": {"r²SCAN+rVV10": 0.48, "rev-vdW-DF2": 0.45, "optB88-vdW": 0.51}, "log10_rate_constant_per_second": {"r²SCAN+rVV10": [7.4, 8.5, 9.3, 9.8], "rev-vdW-DF2": [7.8, 8.8, 9.5, 10.0], "optB88-vdW": [7.1, 8.3, 9.1, 9.6], "spread": [0.7, 0.5, 0.4, 0.4]}}, "log10_reverse_rate_constant_per_second": {"r²SCAN+rVV10": [-27.2, -19.4, -14.2, -10.4], "rev-vdW-DF2": [-24.7, -17.4, -12.5, -8.9], "optB88-vdW": [-25.1, -17.8, -12.8, -9.2], "spread": [2.5, 2.0, 1.7, 1.5]}, "log10_chance_that_a_colliding_molecule_reacts_before_it_leaves": {"r²SCAN+rVV10": [0.0, 0.0, 0.0, 0.0], "rev-vdW-DF2": [0.0, 0.0, 0.0, 0.0], "optB88-vdW": [0.0, 0.0, 0.0, 0.0], "spread": [0.0, 0.0, 0.0, 0.0]}, "log10_rate_per_site_per_second": {"r²SCAN+rVV10": [4.4, 4.3, 4.3, 4.3], "rev-vdW-DF2": [4.4, 4.3, 4.3, 4.3], "optB88-vdW": [4.4, 4.3, 4.3, 4.3], "spread": [0.0, 0.0, 0.0, 0.0]}}]}, "run_times": ["placing of the adsorbate's starts, by geometry alone: 3 s on 4 vCPUs (AMD EPYC).", "relaxations with a learned potential, and not DFT, 2 runs (72 atoms): 2 to 26 s each on one shared H100.", "anneals by molecular dynamics, and relaxations with a learned potential, and not DFT, 2 runs (72 atoms): 34 to 61 s each on one shared H100.", "search for poses with the learned potential PET-MAD-S 1.6.0 and D3 (72 atoms): 489 s on 16 vCPUs (Intel Xeon).", "r²SCAN+rVV10 relaxation, with the learned potential PET-MAD choosing the steps, 8 runs (64 to 72 atoms): 108 to 678 s each on 16 vCPUs (AMD EPYC, Intel Xeon).", "r²SCAN+rVV10 single point, with a search for lower electronic states, 6 runs (64 to 72 atoms): 612 to 1,057 s each on 16 vCPUs (AMD EPYC, Intel Xeon).", "r²SCAN+rVV10 relaxation of a molecule in the DFT code, with the learned potential PET-MAD choosing the steps (8 atoms): 21 s on 8 vCPUs (AMD EPYC).", "r²SCAN+rVV10 single point of a molecule in the DFT code, with a search for lower electronic states (8 atoms): 18 s on 8 vCPUs (AMD EPYC).", "search for the step's paths with the learned potential PET-MAD and D3(BJ) (72 atoms): 1,330 s on 16 vCPUs (AMD EPYC).", "r²SCAN+rVV10 search for saddles and their ends in the DFT code, with the learned potential PET-MAD choosing the steps (72 atoms): 10,277 s on 16 vCPUs (AMD EPYC).", "rev-vdW-DF2 single point, with a search for lower electronic states, 3 runs (64 to 72 atoms): 375 to 713 s each on 16 vCPUs (AMD EPYC, Intel Xeon).", "optB88-vdW single point, with a search for lower electronic states, 3 runs (64 to 72 atoms): 472 to 812 s each on 16 vCPUs (AMD EPYC, Intel Xeon).", "RPBE single point, with a search for lower electronic states, 3 runs (64 to 72 atoms): 331 to 477 s each on 16 vCPUs (AMD EPYC).", "rev-vdW-DF2 single point of a molecule in the DFT code, with a search for lower electronic states (8 atoms): 17 s on 8 vCPUs (AMD EPYC).", "optB88-vdW single point of a molecule in the DFT code, with a search for lower electronic states (8 atoms): 18 s on 8 vCPUs (AMD EPYC).", "RPBE single point of a molecule in the DFT code, with a search for lower electronic states (8 atoms): 10 s on 8 vCPUs (AMD EPYC).", "rev-vdW-DF2 single points on 3 structures in the DFT code, with a search for lower electronic states (72 atoms): 1,476 s on 16 vCPUs (Intel Xeon).", "optB88-vdW single points on 3 structures in the DFT code, with a search for lower electronic states (72 atoms): 2,128 s on 16 vCPUs (AMD EPYC).", "RPBE single points on 3 structures in the DFT code, with a search for lower electronic states (72 atoms): 1,215 s on 16 vCPUs (AMD EPYC).", "r²SCAN+rVV10 force constants by finite differences in the DFT code, 3 runs (72 atoms): 1,813 to 3,121 s each on 16 vCPUs (AMD EPYC).", "r²SCAN+rVV10 force constants by finite differences in the DFT code (8 atoms): 187 s on 8 vCPUs (AMD EPYC)."]}